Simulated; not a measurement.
{"formula": "Bi4Cu4S9", "space_group": "Pnma", "property": "point defect", "of": {"defect": "interstitial H"}, "method": {"name": "DD-RSH-CAM supercell at one k-point, with the atoms held where r²SCAN left them after a search in PBEsol, and corrected for its size", "program": "VASP 6.6.1, with our DFT code for the band gap and the permittivities, our DFT code for the step to the valence-band top, and pydefect 0.10.1 for the correction", "known_error": "Hydrogen's levels were 0.13 eV from measured ones on average in eight semiconductors. Any check of this hybrid's levels against measurement, here or in the notes, used r²SCAN's step from the supercell's highest filled level to the valence-band top. None was repeated with the hybrid's own step, which is used here. That step is calculated in our DFT code, and is taken to be the same in VASP."}, "notes": ["Charges from +1 to −1 were calculated, in a supercell of 204 atoms whose images lie 11.6 Å apart. There, at one mean-value k-point, away from Γ, VASP relaxed 13 defect structures with PBEsol, and then, with r²SCAN, the best at each charge that the defect held. A relaxation stops, often at its first step in the second functional, once it is predicted to gain under 4 meV more in the first or 8 meV in the second, and that gain is counted. One that runs out of steps may have up to 50 meV left. The size correction (after Kumagai and Oba) uses a static permittivity of 22 to 103 by axis.", "Only its likeliest places were calculated, so a lower one may have been missed. Only the nearest neighbours are listed, so longer bonds may be left out.", "The remaining notes are on the crystal's structure and ground state.", "The ground state's band edges weren't searched for again with spin–orbit coupling, so its gap with that may be too wide. The ground state's two gaps alone don't show whether spin–orbit coupling has inverted the bands.", "r²SCAN puts Cu's and Ag's filled d levels too high, so such a compound's gap is typically 0.6 to 1.1 eV too narrow, and can close.", "With spin–orbit coupling a gap in r²SCAN is usually too narrow, unless the bands are inverted, so it needn't be nearer the real one than the gap without."], "caution": "The crystal's structure or ground state is in some doubt; see the notes after the results.", "values": {"host_band_gap_eV": 1.73, "stable_charges": [1, -1], "transition_levels": [{"charges": "+1/-1", "above_valence_band_eV": 1.6, "below_conduction_band_eV": 0.14}]}, "structure": {"cell": {"a": 31.896, "b": 3.924, "c": 11.616}, "sites": [["Bi", "4c", 0.0275, 0.25, 0.1302], ["Bi", "4c", 0.2205, 0.25, 0.8524], ["Bi", "4c", 0.3918, 0.25, 0.2644], ["Bi", "4c", 0.4097, 0.25, 0.896], ["Cu", "4c", 0.0153, 0.25, 0.5816], ["Cu", "4c", 0.1362, 0.25, 0.1122], ["Cu", "4c", 0.1947, 0.25, 0.5657], ["Cu", "4c", 0.3053, 0.25, 0.6575], ["S", "4c", 0.0203, 0.25, 0.3691], ["S", "4c", 0.0303, 0.25, 0.8842], ["S", "4c", 0.0857, 0.25, 0.6089], ["S", "4c", 0.1435, 0.25, 0.9195], ["S", "4c", 0.154, 0.25, 0.4027], ["S", "4c", 0.1899, 0.25, 0.2473], ["S", "4c", 0.2628, 0.25, 0.5068], ["S", "4c", 0.3165, 0.25, 0.1733], ["S", "4c", 0.4023, 0.25, 0.6683]], "relaxed_in": "r²SCAN", "starting_structure": "a measured one from the Crystallography Open Database"}, "ground_state": {"method": "r²SCAN", "program": "our DFT code", "energy_above_hull_meV_per_atom": 17, "magnetic_order": "none"}, "notes_on_the_results": {"notes": ["VASP then ran DD-RSH-CAM on three of the defect's structures and on the perfect cell, with the atoms held. Those are the states that were stable in r²SCAN or might become so, and the hybrid hasn't tested any other charge. The valence-band top is the perfect cell's highest level, moved by DD-RSH-CAM's own step from its k-point to the true top, and the gap of 1.7 eV is DD-RSH-CAM's by our DFT code. These values leave out spin–orbit coupling, which narrows the ground state's gap by 0.48 eV. The step from the perfect cell's highest filled level to the valence-band top is 0.07 eV, by two DD-RSH-CAM runs in our DFT code on r²SCAN's structures: the perfect supercell at its one k-point, and the crystal's own cell on a k-mesh. Having only one k-point shifts that level, usually downwards through the exact exchange, and counting the step from it cancels that error. DD-RSH-CAM's share of exact exchange falls from 100% at short range to 8% at long range, which is the inverse of the crystal's electronic permittivity, and is half way between at 0.4 Å. In our tests DD-RSH-CAM gives Cu₂O its measured gap, but makes those of CuCl, CuBr and CuI 0.5 to 0.8 eV too wide.", "As the Fermi level rises through the gap, the defect's charge goes from +1 to −1. (+1/−1) lies 1.60 eV above the valence-band top and 0.14 eV below the conduction-band bottom. It takes more than one electron at once (negative U), and there the charge 0 lies 0.14 eV higher by a hydrogen-like estimate.", "Counting from the valence-band top, the study from r²SCAN's energies, in HSE06's gap of 1.5 eV, has (+1/−1) at 1.32 eV. That puts (+1/−1) 0.23 eV below HSE06's conduction-band bottom.", "At a charge of +1, it has 1 S at 1.38 Å, and one Cu atom has moved 0.7 Å away from it. At a charge of −1, it has 2 Bi at 2.08 Å.", "The remaining notes are on the crystal's structure and ground state.", "Learned potentials relaxed some other structures of this formula and put them higher, and DFT didn't calculate them, so one may still be lower."]}, "run_times": {"this_property": ["Our DFT code, r²SCAN DFPT permittivity and Born charges with their ground state (68 atoms, 20 k-points, 88-point k-mesh for the density and further k-points of its own for the field's response): 23 min on 32 vCPUs (Intel Xeon).", "Our DFT code, RPA@r²SCAN dielectric matrix at one q-point with its ground state (68 atoms, 2 k-points, 6,065 empty bands, 100 eV screening cutoff): 78 min on 16 vCPUs (Intel Xeon).", "Our DFT code, DD-RSH-CAM single point (68 atoms, 6 k-points): 22 min on 32 vCPUs (Intel Xeon).", "Our DFT code, DD-RSH-CAM's screened stand-in single point with band energies (68 atoms, 6 k-points, bands at 3 k-points): 29 min on 32 vCPUs (Intel Xeon).", "Our DFT code, r²SCAN single point (68 atoms, 10 k-points): 23 s on 16 vCPUs (AMD EPYC).", "Our DFT code, HSE06 single point with band energies (68 atoms, 6 k-points, bands at 3 k-points): 16 min on 32 vCPUs (Intel Xeon).", "Our DFT code, r²SCAN single point with band energies (68 atoms, 16 k-points, bands at 4 k-points): 26 s on 16 vCPUs (AMD EPYC).", "Our DFT code, r²SCAN DFPT Γ-point phonons, permittivity and Born charges with their ground state (68 atoms, 20 k-points, 88-point k-mesh for the density and further k-points of its own for the field's response): 23 min on 32 vCPUs (AMD EPYC).", "pydefect, finite-size charge corrections, 19 runs: 3 to 8 s each on 4 vCPUs, summing to 88 s.", "Our DFT code, DD-RSH-CAM single point of the perfect supercell for the step to the valence-band top (204 atoms, 1 k-point): 9.7 min on 16 vCPUs (Intel Xeon).", "Our DFT code, DD-RSH-CAM single point with band edges for the step to the valence-band top (68 atoms, 21 k-points): 11 min on 16 vCPUs (Intel Xeon).", "Its runs, timed or not, include those on the perfect crystal, and the semilocal search for the defect's structures."]}}